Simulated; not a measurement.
{"formula": "Y2ScN3", "space_group": "P-3m1", "property": "refractive index and optical absorption", "method": {"name": "r²SCAN by independent particles, moved to HSE06's gap, without excitons, local fields, phonons or spin–orbit coupling", "program": "dft", "known_error": "In our tests on 54 crystals with direct gaps over 1.2 eV, it missed the refractive index measured below the gap by 3% on average, while Abbe numbers were about a quarter too high, and absorption near the edge was often only half the measured."}, "caution": "The crystal's structure or ground state is in some doubt; see the notes after the results.", "structure": {"cell": {"a": 3.373, "c": 8.256}, "sites": [["Y", "2d", "1/3", "2/3", 0.3266], ["Sc", "1a", 0, 0, 0], ["N", "1b", 0, 0, 0.5], ["N", "2d", "1/3", "2/3", 0.8458]], "relaxed_in": "r²SCAN", "starting_structure": "a calculated one from the Open Quantum Materials Database"}, "values": {"refractive_index_at_long_wavelengths": 2.92, "electronic_permittivity": 8.5, "refractive_index_at_589_nm": 3.25, "refractive_index_at_589_nm_by_polarisation": {"across c": 3.26, "along c": 3.23}, "birefringence_at_long_wavelengths": 0.014, "birefringence_at_589_nm": 0.021, "abbe_number": null, "onset_of_direct_absorption_at_1_per_μm_eV": 1.65, "onset_above_band_gap_eV": 0.65, "onset_of_direct_absorption_at_10_per_μm_eV": 1.78, "direct_absorption_at_589_nm_per_μm": 18, "efficiency_of_an_ideal_solar_cell_0.5_μm_thick_by_direct_absorption_percent": 15.1}, "ground_state": {"method": "r²SCAN", "program": "dft", "energy_above_hull_meV_per_atom": 51, "magnetic_order": "none"}, "notes_on_the_results": {"notes": ["Every transition is moved up by 0.62 eV, which makes the least direct gap 1.65 eV, as in HSE06. The band gap in HSE06 is 0.99 eV, and without phonons nothing is absorbed between the two.", "The transition across r²SCAN's least direct gap, at M, is allowed: its Kane energy 2|p|²/m is 1.78 eV, as a mean over polarisations (0.87 across c and 3.6 along c). Another strong transition lies only 0.04 eV higher, and isn't counted.", "The polarisations' onsets lie close together: their spread, from where one reaches 1 per μm to where all do, is 0.01 eV.", "Up to 9 eV, the mean ε₂, smoothed, has peaks of 5.9 at 3.8 eV and 7.7 at 7.1 eV.", "Light of 589 nm lies above the direct gap, so the index there is the real part of a complex one, which we haven't tested and which can change fast with the wavelength. The mean index doesn't rise from 656 nm to 486, where it is 3.48 and 2.96, so it has no Abbe number.", "Sunlight (AM1.5G) offers 48.7 mA/cm² above the band gap of 0.99 eV, of which a film 500 nm thick on a mirror, with no reflection at its front, absorbs 24.0 by direct transitions. With only the radiative loss of a perfect absorber with that gap, a film's efficiency would be 15.1%. With so indirect a gap a real film also absorbs with a phonon's help, as silicon does, and could be far more efficient.", "The onsets share the error of HSE06's gap. In our tests on 27 semiconductors to which it gave under 1 eV, HSE06 missed the measured gap by 0.2 eV on average.", "The remaining notes are on the crystal's structure and ground state.", "In r²SCAN, a gap as narrow as this crystal's is often half the real one, or less."]}, "run_times": {"this_property": ["HSE06 single point with band energies (6 atoms, 243 k-points, bands at 1 k-point): 21 s on 16 vCPUs (Intel Xeon).", "r²SCAN single point with independent-particle optics, 2 runs (6 atoms, 540 k-points): 7 s (1 k-point for the optics, 24 empty bands) and 5.0 min (34 empty bands) on 4 vCPUs (AMD EPYC).", "Together these used 26 vCPU-minutes."]}}